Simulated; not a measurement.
{"formula": "Nd3SbO7", "space_group": "Cmcm", "property": "electric field gradients and quadrupole couplings", "method": {"name": "r²SCAN", "program": "our DFT code", "known_error": "In our tests on 74 crystals, 83 quadrupole couplings of various elements lay typically 10% from the measured ones, and within 25% four times in five, though small ones can be far off."}, "notes": ["The gradients are for atoms at rest. Vzz is the tensor's principal value of largest size. A coupling is the size of eQVzz/h, for the isotope's tabulated quadrupole moment Q (Stone, IAEA, INDC(NDS)-0833, 2021). A site's number counts its element's sites in the structure's order.", "Spin–orbit coupling is left out, which can move the gradients at and beside Sb. In our tests it moved some heavy elements' by next to nothing, and Bi's in Bi₂Se₃ by over half.", "Any hyperfine field from the 4f moments of Nd is left out.", "The remaining notes are on the crystal's structure and ground state.", "Nd is calculated as trivalent, with its 4f electrons held in the core, so their moment and levels are left out. Its PAW file is pslibrary's, regenerated with an added f projector that was set by agreement with VASP.", "The gap in r²SCAN is usually too narrow, but the 4f levels that are left out, above all Pr's and Tb's, can really lie inside a wide gap, and make the real one narrower still.", "The ground state's values with spin–orbit coupling are our DFT code's without it, plus the changes that VASP finds in r²SCAN, since our DFT code can't add it with our PAW files that hold 4f electrons in the core."], "caution": "Some of these results are doubtful; see the notes after them.", "structure": {"cell": {"a": 7.664, "b": 10.884, "c": 7.712}, "sites": [["Nd", "4a", 0, 0, 0], ["Nd", "8g", 0.2338, 0.2669, 0.25], ["Sb", "4b", 0, 0.5, 0], ["O", "4c", 0, 0.1344, 0.25], ["O", "4c", 0, 0.4391, 0.25], ["O", "4c", 0, 0.8703, 0.25], ["O", "16h", 0.19, 0.3782, 0.5282]], "relaxed_in": "r²SCAN", "starting_structure": "a calculated one from the Materials Project"}, "values": {"sites": {"Nd1": {"Vzz_1e21_V_per_m2": null}, "Nd2": {"Vzz_1e21_V_per_m2": null}, "Sb": {"Vzz_1e21_V_per_m2": 14.3, "asymmetry": 0.29, "Vzz_axis": "along c", "isotope": "121Sb", "quadrupole_coupling_size_MHz": 188, "highest_NQR_line_MHz": 55.6}, "O1": {"Vzz_1e21_V_per_m2": 2.45, "asymmetry": 0.86, "isotope": "17O", "quadrupole_coupling_size_MHz": 1.52, "highest_NQR_line_MHz": 0.41}, "O2": {"Vzz_1e21_V_per_m2": 7.93, "asymmetry": 0.89, "isotope": "17O", "quadrupole_coupling_size_MHz": 4.91, "highest_NQR_line_MHz": 1.32}, "O3": {"Vzz_1e21_V_per_m2": -1.06, "asymmetry": 0.83, "isotope": "17O", "quadrupole_coupling_size_MHz": 0.657, "highest_NQR_line_MHz": 0.179}, "O4": {"Vzz_1e21_V_per_m2": 8.22, "asymmetry": 0.15, "isotope": "17O", "quadrupole_coupling_size_MHz": 5.09, "highest_NQR_line_MHz": 1.52}}}, "ground_state": {"method": "r²SCAN", "program": "our DFT code", "energy_above_hull_meV_per_atom": 0, "magnetic_order_without_4f_moments": "none"}, "notes_on_the_results": {"notes": ["In 10²¹ V/m², Vzz comes out as −21.7 (asymmetry 0.82) at Nd1 and −15.0 (asymmetry 0.68) at Nd2. That isn't given as a value, since the 4f electrons are frozen as a round shell, which leaves out their own gradient.", "By Löwdin's projections, Sb's p orbital along the axis of Vzz holds 0.58 electrons, and the two across it 0.60 each on average. These counts move charge from anions to cations, so they compare only between sites with like neighbours, and to about 0.03 electron. In our tests an imbalance of under 0.2 electron followed the gradient poorly.", "Where the asymmetry is near 1, Vzz's sign and axis say little."]}, "run_times": {"this_property": ["Our DFT code, r²SCAN single point with electric field gradients (22 atoms, 128 k-points): 23 s on 4 vCPUs (AMD EPYC).", "Our DFT code, r²SCAN single point (22 atoms, 128 k-points): 33 s on 4 vCPUs (AMD EPYC).", "Together these used 3.7 vCPU-minutes."]}}